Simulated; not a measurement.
{"formula": "SrAlAmO4", "space_group": "I4mm", "property": "magnetic ordering temperature, exchange couplings and magnons", "method": {"name": "r²SCAN fit to collinear orders' energies, with a classical Monte Carlo", "program": "The DFT code and UppASD 6.0.2", "known_error": "Our tests had too few crystals with such spins to give its error."}, "notes": ["These values belong to the calculated collinear order, which may well not be the real one, and another order would have others.", "The couplings are from the energies of collinear orders, with the relaxed crystal held. 14 runs were made, in cells of up to 28 atoms. The k-meshes have 54 to 128 points. The order's distortion, which is averaged out of the structure, is left out of these runs too. It lowers the calculated order, so the model can understate that order's stability and its ordering temperature.", "The Curie–Weiss temperature is much rougher than an ordering temperature, and can have the wrong sign where couplings compete.", "With the same couplings, quantum spins S would have mean-field and Curie–Weiss temperatures (S + 1)/S times as large as these classical ones.", "The remaining notes are on the crystal's structure and ground state.", "Nearly all the compounds of Am from which the hull is built are copies of like elements' compounds, so a missing competing phase is likelier than usual.", "A partly filled 5f shell has several states in r²SCAN, and a calculation can end in one that is up to 0.1 eV per atom above the lowest, with another gap and another ranking of the magnetic orders. In our tests against measurement, r²SCAN bound trivalent americium too weakly, by about 0.8 eV for each Am atom, and tetravalent by 0.4. So it can make americium divalent where it really isn't.", "The ground state's moments on americium are the spins alone, without the orbital moments that spin–orbit coupling brings. In trivalent americium, the usual kind, the orbital moment cancels the spin, so americium may really have no moment.", "r²SCAN puts the filled 5f levels of americium too high and the empty ones too low, so the real gap may be much wider than r²SCAN's, as it was by 1.5 to 2 eV in our tests of three dioxides.", "r²SCAN can choose the wrong magnetic order, or give one to a crystal that really has none."], "caution": "Some of these results are doubtful; see the notes after them.", "structure": {"cell": {"a": 3.73, "c": 12.337}, "sites": [["Sr", "2a", 0, 0, 0], ["Al", "2a", 0, 0, 0.3599], ["Am", "2a", 0, 0, 0.7148], ["O", "2a", 0, 0, 0.1969], ["O", "2a", 0, 0, 0.5224], ["O", "4b", 0, 0.5, 0.3511]], "relaxed_in": "r²SCAN", "starting_structure": "a guess, made by putting other elements into another crystal's structure, with its cell estimated from like compounds, by learned potentials and a fit to DFT's volumes"}, "values": {"neel_temperature_K": null}, "ground_state": {"method": "r²SCAN", "program": "dft", "energy_above_hull_meV_per_atom": 18, "magnetic_order": "antiferromagnetic"}, "notes_on_the_results": {"notes": ["The fit is too poor for any of the figures below to be given as a value. Such a misfit comes from couplings of more than two spins, from orbitals that are filled differently in different orders, or from longer couplings than could be fitted.", "They are fitted to E = −Σ J e·e over pairs of unit vectors, so a positive J favours parallel spins. There are 4 couplings, out to 7.5 Å, which take in those of longer bonds. Of the couplings, 3 are too small to tell from none, and taken as none. The fit misses the energies by 13 meV per spin, where those energies span 46 meV per spin. The spins are Am 6.0 μB, by the orders' net moments. Spin–orbit coupling is left out, and the functional describes the f moments of Am badly, so what follows may be far from the truth.", "The chief couplings in meV, each with the first atom's number of such neighbours and how their spins lie: Am–Am +8.6 (4 at 3.73 Å, opposed).", "All of one atom's couplings add up to: Am −34.3 meV. In such a sum each counts as positive where it favours this order. In the model, parallel spins lie 34 meV per spin below this order, with the structure held.", "Cooled in UppASD, the model ends in a spiral or canted state, 34 meV per spin below this order. In that state the Am–Am pairs at 3.73 Å that are opposed in this order have a mean cosine of +1.00.", "In a classical Monte Carlo (UppASD) the cooled state orders at 56 K, against 133 K in mean field. That state isn't the collinear order that was calculated. In one direction its order has next to no stiffness, since its layers or chains are hardly coupled or since couplings cancel, and a lone layer or chain of such spins never quite orders. So the Monte Carlo's figure is only an estimate: the temperature at which the order spreads across the finite sample that was simulated, or across one of its layers. Whether and where the real crystal orders would depend on its anisotropy and on quantum fluctuations, which are left out. The Curie–Weiss temperature is +133 K for these classical spins.", "The remaining notes are on the crystal's structure and ground state.", "In its magnetic order, a distortion strains the crystal by up to 0.7%, which is averaged out in the structure that is given."]}, "run_times": {"this_property": ["r²SCAN single point, 4 runs (14 atoms, spin-polarised): from 32 s (128 k-points) to 1.8 min (120 k-points) on 4 vCPUs (Intel Xeon), summing to 5.0 min.", "r²SCAN single point, 10 runs (spin-polarised): from 18 s (14 atoms, 120 k-points) to 3.7 min (28 atoms, 60 k-points) on 16 vCPUs (Intel Xeon), summing to 11 min.", "UppASD, classical Heisenberg Monte Carlo temperature scan with the model's ground state (2 spins and 4 couplings per cell, supercells of some thousands of spins): 89 s on 16 vCPUs (AMD EPYC).", "Together these used 3.8 vCPU-hours."]}}